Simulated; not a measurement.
{"formula": "Na6SrI8", "space_group": "Fm-3m", "property": "refractive index and optical absorption", "method": {"name": "r²SCAN+rVV10 by independent particles, moved to HSE06's gap, without excitons, local fields, phonons or spin–orbit coupling", "program": "dft", "known_error": "In our tests on 54 crystals with direct gaps over 1.2 eV, it missed the refractive index measured below the gap by 3% on average, while Abbe numbers were about a quarter too high, and absorption near the edge was often only half the measured."}, "notes": ["The onsets rest on HSE06's gap, which is too narrow in such halides, and leave out excitons, which lower a real edge and so take back part of that error. In our tests on five, that gap lay from 1.5 eV under the measured edge of absorption to 0.3 above it.", "The remaining notes are on the crystal's structure and ground state.", "The gap of a halide in r²SCAN+rVV10 is typically 25 to 35% too narrow, by our tests.", "With spin–orbit coupling a gap in r²SCAN+rVV10 is usually too narrow, so it needn't be nearer the real one than the gap without."], "caution": "Some of these results are doubtful; see the notes after them.", "values": {"refractive_index_at_long_wavelengths": 1.86, "electronic_permittivity": 3.46, "refractive_index_at_589_nm": 1.91, "abbe_number": 25, "onset_of_direct_absorption_at_1_per_μm_eV": 4.8, "onset_above_band_gap_eV": 0.02, "onset_of_direct_absorption_at_10_per_μm_eV": 5.56, "direct_absorption_at_589_nm_per_μm": 0, "efficiency_of_an_ideal_solar_cell_0.5_μm_thick_by_direct_absorption_percent": 0.0}, "structure": {"cell": {"a": 12.84}, "sites": [["Na", "24d", 0, 0.25, 0.25], ["Sr", "4a", 0, 0, 0], ["I", "8c", 0.25, 0.25, 0.25], ["I", "24e", 0.2536, 0, 0]], "relaxed_in": "r²SCAN+rVV10", "starting_structure": "a calculated one from the Alexandria database"}, "ground_state": {"method": "r²SCAN+rVV10", "program": "dft", "energy_above_hull_meV_per_atom": 7, "magnetic_order": "none"}, "notes_on_the_results": {"notes": ["Every transition is moved up by 0.33 eV, which makes the least direct gap 4.78 eV, as in HSE06. That is also its band gap.", "The transition across r²SCAN+rVV10's least direct gap, at Γ, is allowed: its Kane energy 2|p|²/m is 10.28 eV, as a mean over polarisations. That is summed over the 3 transitions within about 0.03 eV of the lowest.", "Up to 12 eV, the mean ε₂, smoothed by 0.1 eV, has peaks of 6.9 at 6.5 eV and 6.5 at 8.3 eV.", "Spin–orbit coupling, which is left out, narrows the least direct gap by 0.37 eV, and may move the onsets by as much."]}, "run_times": {"this_property": ["HSE06 single point with band energies (15 atoms, 2×2×2 k-mesh, bands at 1 k-point): 14 s on 16 vCPUs (Intel Xeon).", "r²SCAN+rVV10 single point with independent-particle optics (15 atoms, 3×3×3 k-mesh, 195 bands, k·p interpolation between the k-points): 1.7 min on 4 vCPUs (Intel Xeon).", "r²SCAN+rVV10 single point with independent-particle optics (15 atoms, 3×3×3 k-mesh, 1 k-point for the optics, 47 empty bands): 59 s on 4 vCPUs (Intel Xeon).", "Together these used 15 vCPU-minutes."]}}